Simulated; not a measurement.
{"formula": "Ba3CaBi2O9", "space_group": "P-3m1", "property": "surface energy and band edges", "of": {"face": "(1 0 -1 0)", "termination": "half a plane of O, with BaBiO at 0.86 Å, 2 O at 1.72 Å and BaCaO at 2.63 Å beneath it as cut"}, "method": {"name": "r²SCAN on a slab, with HSE06 for the band edges that are marked so", "program": "dft", "known_error": "In our tests on ten faces, ionisation energies were on average 0.4 eV off in HSE06 and 0.8 in r²SCAN, and up to 1.1 and 1.7 too low (MgO), and seven faces' affinities 0.3 and 0.4 eV off on average, and up to 0.9 and 1.2; the surface energy is untested."}, "notes": ["The band edges given are the crystal's own.", "The surface stress is rough: in our test on one face of a metal, it went from 0.8 to 1.9 N/m with the mesh and the thickness.", "The cut leaves half of one plane on each side, and a face that ends in a whole plane can have very different values.", "The cut breaks 22.1 Ba–O (3.03 to 3.08 Å) and 8.8 Bi–O (2.04 to 2.16 Å) bonds per nm², for the two new faces together.", "The slab is bare and stoichiometric. A learned potential (PET-OMat) chose its cut and starting positions, from which r²SCAN relaxed it, with its middle held. A reconstruction may have been missed."], "caution": "Some of these results are doubtful; see the notes after them.", "structure": {"cell": {"a": 6.065, "c": 7.454}, "sites": [["Ba", "1a", 0, 0, 0], ["Ba", "2d", "1/3", "2/3", 0.3392], ["Ca", "1b", 0, 0, 0.5], ["Bi", "2d", "1/3", "2/3", 0.8301], ["O", "3e", 0.5, 0, 0], ["O", "6i", 0.1716, 0.8284, 0.6794]], "relaxed_in": "r²SCAN", "starting_structure": "a calculated one from the Alexandria database", "slab": {"atoms": 90, "thickness_A": 15.8, "surface_cell": {"a": 7.45, "b": 12.13, "gamma": 90.0}}}, "values": {"surface_energy_J_per_m2": 0.92, "ionisation_energy_eV": 5.28, "electron_affinity_eV": 4.74, "ionisation_energy_hse06_eV": 6.09, "electron_affinity_hse06_eV": 4.72, "work_function_eV": 4.0, "gap_at_face_eV": 0.0, "tensile_surface_stress_averaged_over_directions_N_per_m": -0.2, "outer_atoms_move_out_from_slab_middle_A": {"O": -0.44}}, "ground_state": {"method": "r²SCAN", "program": "dft", "energy_above_hull_meV_per_atom": 7, "magnetic_order": "none"}, "notes_on_the_results": {"notes": ["Relaxing forms new O–O bonds of 1.46 Å.", "It moves O atoms by up to 1.1 Å, so the values are of a face that has rearranged, and may no longer end as it was cut.", "The face has states of its own at the Fermi level. Moments or a larger reconstruction could open a gap and lower the energy.", "In the slab's middle the Fermi level lies 0.7 eV above the crystal's gap. In a thick crystal, charge would pass between the face and the inside and bend the bands, so the ionisation energy and the affinity may be too high by about as much.", "HSE06 was run on a mesh that is coarse for a slab with no gap, so its band edges are less sure.", "The surface stress isn't converged with thickness: a thinner slab gives 0.1 N/m.", "The values leave out spin–orbit coupling, which takes the crystal's gap from 0.54 to 0.54 eV, and can move both band edges.", "The remaining notes are on the crystal's structure and ground state.", "The crystal lies 7 meV per atom above another structure of this formula, one from the Materials Project in space group Immm.", "At its size, the gap in r²SCAN is typically 20 to 40% too narrow, by our tests, and can be under half the real one."]}, "run_times": {"this_property": ["The learned potential PET-OMat, first guess at the structure, which DFT may not use (15 atoms): 9 s on 4 vCPUs (AMD EPYC).", "The learned potential PET-OMat, screening and relaxations of candidate slabs, 3 runs (at most 128 atoms): from 2.4 min (1 face) to 13 min (12 faces) on 16 vCPUs, summing to 18 min.", "r²SCAN relaxation in a fixed cell, 10 runs (cell with vacuum): from 15 s (30 atoms, 36 k-points, 4 steps) to 97 s (90 atoms, 15 k-points, 6 steps) on 16 vCPUs (AMD EPYC), summing to 8.6 min.", "r²SCAN single point, 17 runs: from 8 s (15 atoms, 9×9×9 k-mesh) to 1.8 min (90 atoms, 40 k-points, cell with vacuum) on 16 vCPUs, summing to 10 min.", "r²SCAN single point, 3 runs: from 9 s (15 atoms, 5×5×5 k-mesh) to 36 s (30 atoms, 16 k-points, cell with vacuum) on 4 vCPUs, summing to 77 s.", "r²SCAN single point with band energies, 2 runs (90 atoms, 15 k-points, bands at 14 k-points, cell with vacuum): 62 s to 1.9 min each on 16 vCPUs (AMD EPYC).", "r²SCAN single point with band energies (15 atoms, 100 k-points, bands at 1 k-point): 8 s on 4 vCPUs (AMD EPYC).", "HSE06 single point with band energies (15 atoms, 100 k-points, bands at 3 k-points): 28 s on 16 vCPUs (AMD EPYC).", "HSE06 single point, 4 runs (cell with vacuum): from 64 s (30 atoms, 16 k-points) to 4.3 min (60 atoms, 6 k-points) on 16 vCPUs, summing to 11 min.", "Together these used 14 vCPU-hours.", "These runs were for 4 cuts of its faces together."]}}